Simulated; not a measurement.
{"formula": "In3Ga2", "space_group": "C2/c", "property": "plasma frequency and Fermi velocity", "method": {"name": "r²SCAN", "program": "The DFT code and BoltzTraP2 26.3.1", "known_error": "In our tests on 28 metals, its plasma frequencies missed the measured ones by 13% in the median and were mostly too high, most of all in the magnets Fe and FeSn, at 1.7 and 2.6 times the measured."}, "notes": ["The sums over the Fermi surface are at 300 K, without spin–orbit coupling. The plasma frequency is Drude's, unscreened. All electrons are taken to have one mean free path λ, which isn't calculated. Correlations that make electrons heavier are left out."], "caution": "Some of these results are doubtful; see the notes after them.", "values": {"plasma_frequency_eV": 6.48, "rms_fermi_velocity_1e5_m_per_s": 9.81, "resistivity_times_mean_free_path_1e-16_ohm_m2": 12.1, "lowest_plasma_frequency_eV": 5.7, "highest_plasma_frequency_eV": 7.63, "resistivity_times_mean_free_path_along_best_axis_1e-16_ohm_m2": 9.54, "resistivity_times_mean_free_path_along_worst_axis_1e-16_ohm_m2": 14.5}, "structure": {"cell": {"a": 9.317, "b": 9.039, "c": 5.977, "beta": 70.88}, "sites": [["In", "4e", 0, 0.0577, 0.25], ["In", "8f", 0.1652, 0.3806, 0.4311], ["Ga", "8f", 0.1465, 0.3102, 0.9243]], "relaxed_in": "r²SCAN", "starting_structure": "a calculated one from the Alexandria database"}, "ground_state": {"method": "r²SCAN", "program": "dft", "energy_above_hull_meV_per_atom": 58, "magnetic_order": "none"}, "notes_on_the_results": {"notes": ["The plasma frequency is 7.63 eV at 5° from c, 5.95 along b and 5.70 at 5° from the normal to the bc plane, with a root mean square of 6.48. On their own k-mesh, these sums have 0.40 states per eV and atom at the Fermi level.", "The resistivity times λ is 9.54 × 10⁻¹⁶ Ω m² at 5° from c, 13.7 along b and 14.5 at 5° from the normal to the bc plane, with a harmonic mean of 12.1.", "A check of the slopes at some points suggests that the interpolation makes the plasma frequency about 3% too low.", "The remaining notes are on the crystal's structure and ground state.", "The crystal's relaxation moved far from the starting structure."]}, "run_times": {"this_property": ["r²SCAN single point with band energies, 19 runs (10 atoms, 200 k-points): from 15 s (bands at 93 k-points) to 82 s (bands at 2,067 k-points) on 16 vCPUs, summing to 14 min.", "BoltzTraP2, band interpolation and Boltzmann transport, 4 runs (10 atoms): from 8 s (8 bands, 93 irreducible k-points) to 25 s (9 bands, 1,917 irreducible k-points) on 4 vCPUs (AMD EPYC), summing to 63 s.", "BoltzTraP2, band interpolation and Boltzmann transport, 2 runs (10 atoms, 9 bands): 88 s (5,131 irreducible k-points) and 12 min (14,470 irreducible k-points) on 32 vCPUs (AMD EPYC).", "Together these used 11 vCPU-hours."]}}